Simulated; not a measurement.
{"film": "amorphous InGaZnO₄ (cooled at 270 K/ps)", "defect": "one added H", "method": "Plane-wave PAW DFT in VASP 6.6.1, with the potentials In_d, Ga_d_GW, Zn, O and H, at 450 eV, in a periodic amorphous cell of about 72 metal atoms, made self-consistent at the one k-point (¼, ¼, ¼). Each run begins with a rough one in PBEsol, which in a charged cell gives a BRMIX warning, as it starts from neutral atoms. Every run is a single point at a structure that r²SCAN relaxed in our DFT code, in a cell that a learned potential had quenched. A defect's structure is a minimum from a search about one site. It needn't be the lowest there, nor its charge the stable one. The cell has one defect for about 100 O, and a uniform background cancels any charge. Its O are matched to the perfect film's by the least movement, which also names any vacant site, and a distance from the defect is from the nearest of that site and its H. r²SCAN and LAK are meta-GGAs, and HSE06 is a screened hybrid. A shift is a core electron's binding energy, as XPS sees it, less its element's mean in the perfect cell. An initial-state shift has no hole, and is that of the depth of r²SCAN's 1s level, for the metals too. A shift with the hole comes from the cost in total energy of taking an electron from one atom's O 1s, In 3d, Ga 2p or Zn 2p shell and out of the cell, while the valence electrons relax, without spin, and the atoms and the other core electrons are held. That cost less the 1s level's depth is set against its mean over eight O, or two atoms of that metal, drawn at random from the perfect cell, and the difference is added to the initial-state shift. A defect's cell is aligned with the perfect one on the levels of the half of the atoms that lie furthest from the defect. The atoms described are any hydroxyl's O, the nearest metal to any H on metal and, where electrons are trapped, the nearby metal or pair of metals whose spheres gain most s electrons in r²SCAN. Beside an H, those must also match the metals that hold the electrons in our DFT code. If that leaves no O or no metal, the most changed one is added, which is that within 4 Å whose 1s level the defect moves most, up or down. In, Ga and Zn count as bonded to O within 2.65, 2.35 and 2.5 Å, and to H within 2.45, 2.2 and 2.25, and H to O within 1.3.", "film's_making": "The film is modelled by 8 cubic, periodic and stoichiometric cells of 168 atoms, with no surface and no hydrogen of their own. A learned potential cooled each from a melt, at 270 K/ps from 1,900 to 700 K, at no pressure. r²SCAN relaxed the cells to zero pressure, though a cube keeps a shear stress of about 1 GPa, and aged them: it put a vacancy (neutral, and +2) or a proton at each O, or a hydride beside each metal atom, relaxed, undid that and relaxed again, and kept any form that was over 0.04 eV lower with no O–O or metal–metal bond. A wider search can still find lower ones. A sputtered or ALD film isn't made so, and its structure may differ.", "known_errors": "An initial-state shift can have the wrong sign beside a defect: in our first 450 or so defects, r²SCAN's hole added 0.4 to 1.0 eV at a hydroxyl, and took 0.3 to 1.0 eV from a metal with trapped electrons, 0.2 ± 0.1 from a hydride's metal and 0.1 ± 0.2 from an O beside a vacancy. Beside a charged defect that was alone, with no free carriers, the shifts would be roughly 0.2 eV higher for each positive charge and lower for each negative one, which can be 100% of them, and that isn't added. The few drawn atoms leave the zero of the shifts with a hole unsure by about 0.04 eV, or 8% of a shift of 0.5 eV. In five defects' cells, a cutoff of 600 eV or four k-points moved r²SCAN's shifts by at most 0.01 eV, or 2% of their mean size. Between gases, such shifts were within about 5% of those of PySCF with all electrons, though each metal had only two or three gases. No larger cell was tried, and no second code has repeated a film.", "lab_check": "Against hydroxyls' measured O 1s shifts in eight crystalline hydroxides and oxyhydroxides, r²SCAN's were 14% (0.16 eV) off on average, mostly too small, which passes our bar of 25%. LAK's and HSE06's were 12% off. In amorphous InGaZnO₄, ZnGa₂O₄ and ZnAl₂O₄, seven separations of O 1s from a metal's line, less the same in that metal's own oxide, were 92% (0.23 eV) off in r²SCAN, which misses that bar, though the sources themselves scatter by 0.1 to 0.3 eV. The shifts of metal–metal bonds in GaSe and InSe had the right sign and were 33% too small, but are too few for a test. No shift at a vacancy or a hydride was checked.", "series": "XPS shifts: added H atoms in amorphous InGaZnO₄ (cooled at 270 K/ps)", "cell": {"name": "cell 5, site 114", "atoms_with_no_defect": "In24 Ga24 Zn24 O96", "side_Å": 12.91, "film's_density_g/cm³": 5.75}, "charge": "−1", "hydrogen_is": "H on metal", "atoms_within_4_Å_of_the_defect_or_described_below,_by_their_numbers_in_this_cell,_xyz_in_Å": "H 168: 0.00 0.00 0.00; Zn 59: 0.18 -1.48 0.69; In 6: -1.01 1.46 -0.63; O 115: 2.67 -0.04 0.31; O 85: -1.77 -1.35 1.63; O 148: -1.28 0.26 -2.44; O 116: 0.99 -2.35 -1.15; Zn 65: 2.29 1.49 -0.94; O 114: 0.81 -0.94 2.62; O 126: 0.68 2.61 -1.14; O 161: -0.70 2.55 1.27; O 81: 1.87 0.06 -2.40; In 13: 0.08 -1.30 -2.77; O 166: -2.95 0.70 -0.41; Ga 43: 2.43 -0.20 2.12; Zn 57: -1.00 -0.22 3.08; Zn 51: -3.33 -0.99 0.55; O 102: -0.10 -3.39 1.07; Ga 32: 0.99 3.34 0.88; In 2: 3.11 -1.44 -1.49; Zn 52: -3.24 -0.23 -2.20", "about_this_form": ["The perfect film here is a lower form of the cell, to which the search for this defect led, though the drawn atoms are the first form's.", "This form came from a search for H on metal, which usually isn't the lowest at this charge: in r²SCAN a hydroxyl beside a metal–metal bond is often lower."], "atoms": [{"line": "O 1s of atom 114", "is": "the most changed O within 4 Å", "neighbours_(and_how_many_O_each_metal_has)": "Ga at 1.84 Å (4 O), Zn at 2.01 Å (4 O), Zn at 2.08 Å (4 O), Zn at 2.10 Å (4 O)", "from_the_defect_Å": 2.9, "in_the_perfect_film": "Ga at 1.83 Å (4 O), Zn at 1.95 Å (4 O), Zn at 1.98 Å (4 O), Zn at 2.29 Å (5 O)", "moved_from_there_Å": 0.3, "initial-state_shift_in_r²SCAN_eV": 0.28, "of_which_the_change_from_the_perfect_film_eV": 0.43, "shift_with_the_hole_eV": {"r²SCAN": 0.3, "LAK": 0.29, "HSE06": 0.29}}, {"line": "Zn 2p of atom 59", "is": "the nearest metal to an H on metal", "neighbours": "O at 1.96, 2.10, 2.17 and 2.19 Å; H at 1.65 Å; nearest metal Ga at 2.84 Å", "from_the_defect_Å": 1.65, "in_the_perfect_film": "O at 1.95, 1.96, 2.17, 2.27 and 2.29 Å; nearest metal Ga at 2.75 Å", "moved_from_there_Å": 0.39, "initial-state_shift_in_r²SCAN_eV": 0.51, "of_which_the_change_from_the_perfect_film_eV": 0.11, "shift_with_the_hole_eV": {"r²SCAN": 0.24, "LAK": 0.25, "HSE06": 0.21}}], "other_atoms_within_4_Å": {"columns": "the atom (and its neighbours), its distance from the defect in Å, its initial-state shift in r²SCAN, and the change in that from the perfect film, in eV", "rows": ["In 6 (5 O and 1 H, was 5 O) 1.88 0.04 -0.34", "O 115 (InGaZn2, was GaZn2) 2.69 -0.31 -0.33", "O 85 (GaZn3) 2.76 -0.03 -0.24", "O 148 (In3Zn) 2.76 0.11 -0.27", "O 116 (In2GaZn) 2.80 0.20 -0.02", "Zn 65 (5 O) 2.89 -0.11 -0.05", "O 126 (In2GaZn) 2.93 -0.05 -0.10", "O 161 (InGa3) 2.94 -0.04 -0.01", "O 81 (In2GaZn) 3.05 0.15 -0.19", "In 13 (6 O) 3.06 -0.02 -0.01", "O 166 (InZn3) 3.06 -0.14 -0.17", "Ga 43 (4 O) 3.23 -0.18 0.00", "Zn 57 (4 O) 3.25 0.22 0.23", "Zn 51 (4 O) 3.52 0.06 -0.08", "O 102 (Ga2Zn) 3.55 -0.61 -0.17", "Ga 32 (5 O) 3.59 -0.34 -0.01", "In 2 (6 O, was 5 O) 3.74 -0.10 -0.25", "Zn 52 (4 O) 3.92 0.09 -0.10"]}, "initial-state_shifts_in_r²SCAN_of_the_cell's_96_O": {"mean_change_from_the_perfect_film_of_the_10_within_4_Å_eV": -0.11, "greatest_eV": {"here": 0.71, "at_the_same_sites_in_the_perfect_film": 0.81}, "number_over_+0.8_eV": {"here": 0, "at_the_same_sites_in_the_perfect_film": 1}}, "rough_addition_to_the_shifts_beside_the_defect_if_it_were_alone,_with_no_background_or_free_carriers,_as_a_point_charge_in_the_film's_calculated_static_permittivity_eV": -0.21, "mean_seconds_for_one_hole_on_16_vCPUs,_with_the_last_two_starting_from_r²SCAN's_orbitals": {"the start in PBEsol": 256, "r²SCAN": 393, "LAK": 434, "HSE06": 2426}, "run_times": ["r²SCAN ground state, with core levels and field gradients, in VASP, 2 runs (168 to 169 atoms): 639 to 755 s each on 16 vCPUs (Intel Xeon).", "single points with a core hole in r²SCAN, then LAK, then HSE06, in VASP, 2 runs (169 atoms): 3,327 to 3,696 s each on 16 vCPUs (Intel Xeon).", "LAK ground state, with core levels and field gradients, in VASP (169 atoms): 728 s on 16 vCPUs (Intel Xeon).", "HSE06 ground state, with core levels and field gradients, in VASP (169 atoms): 3,881 s on 16 vCPUs (AMD EPYC)."]}